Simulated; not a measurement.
{"formula": "CaLa2Mg6", "space_group": "P6/mmm", "property": "electric field gradients and quadrupole couplings", "method": {"name": "r²SCAN", "program": "dft", "known_error": "In our tests on 74 crystals, 83 quadrupole couplings of various elements lay typically 10% from the measured ones, and within 25% four times in five, though small ones can be far off."}, "notes": ["The gradients are for atoms at rest. Vzz is the tensor's principal value of largest size. A coupling is the size of eQVzz/h, for the isotope's tabulated quadrupole moment Q (Stone, IAEA, INDC(NDS)-0833, 2021)."], "caution": "Some of these results are doubtful; see the notes after them.", "values": {"sites": {"Ca": {"Vzz_1e21_V_per_m2": -0.21, "asymmetry": 0.0, "isotope": "43Ca", "quadrupole_coupling_size_MHz": 0.208, "highest_NQR_line_MHz": 0.044}, "La": {"Vzz_1e21_V_per_m2": 17.5, "asymmetry": 0.0, "Vzz_axis": "along c (towards a neighbouring La)", "isotope": "139La", "quadrupole_coupling_size_MHz": 87.4, "highest_NQR_line_MHz": 18.7}, "Mg": {"Vzz_1e21_V_per_m2": 1.08, "asymmetry": 0.58, "isotope": "25Mg", "quadrupole_coupling_size_MHz": 5.19, "highest_NQR_line_MHz": 1.47}}}, "structure": {"cell": {"a": 9.302, "c": 3.443}, "sites": [["Ca", "1a", 0, 0, 0], ["La", "2c", "1/3", "2/3", 0], ["Mg", "6k", 0.3324, 0, 0.5]], "relaxed_in": "r²SCAN", "starting_structure": "a calculated one from the Alexandria database"}, "ground_state": {"method": "r²SCAN", "program": "dft", "energy_above_hull_meV_per_atom": 55, "magnetic_order": "none"}, "notes_on_the_results": {"notes": ["At Ca and Mg, a coarser mesh of k-points may change the gradient by up to a quarter, or by 0.04 × 10²¹ V/m² where it is small."]}, "run_times": {"this_property": ["r²SCAN single point with electric field gradients (9 atoms, 1,944 k-points): 13 s on 16 vCPUs (AMD EPYC).", "r²SCAN single point with electric field gradients (9 atoms, 931 k-points): 24 s on 4 vCPUs (AMD EPYC).", "Together these used 5.1 vCPU-minutes."]}}